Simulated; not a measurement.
{"formula": "C10H12N4O2SZn", "space_group": "P-1", "property": "relaxed structure and formation energy", "method": {"name": "r²SCAN+rVV10", "program": "dft", "known_error": "On molecular and organic crystals with hydrogen in our tests, none with a Hubbard U, it put 14 formation energies 0.1 eV per atom below their measured enthalpies, and made volumes 5% too small, on average. Its competing phases and elements may have used any of our builds. Put on one zero, their energies agreed within 0.13 meV per atom in nine of ten, but about one magnetic run in fifty ended in another state."}, "notes": ["The hull is built from a list of measured and predicted phases of these elements, in the same method. Most of those were relaxed by a learned potential and then loosely by DFT, which in a few left the potential's cell as it was.", "The formation energy leaves out zero-point energy, which matters with so much hydrogen, and in our tests those of compounds rich in N–H bonds lay 0.06 to 0.19 eV per atom below their measured enthalpies.", "The cohesive energy is relative to free atoms, and not to free molecules.", "An organic compound can lie far above the hull and still keep, since its bonds change only over high barriers.", "The groups are judged by their atoms' distances, and leave out bonds to metals.", "A label such as C1 counts that element's sites, in the structure's order.", "The formation energy is relative to hcp Zn, graphite, O₂ molecules, N₂ molecules, H₂ molecules and orthorhombic S₈.", "Our list of phases has no other structure of this formula, so none was compared.", "In a crystal of molecules, the gap in r²SCAN+rVV10 was typically 35 to 45% narrower than by G₀W₀ in our tests."], "values": {"formation_energy_eV_per_atom": -0.231, "energy_above_hull_meV_per_atom": 199, "cohesive_energy_eV_per_atom": 4.72, "band_gap_eV": 2.18, "gap_is_direct": false, "least_direct_gap_eV": 2.22, "density_g_per_cm3": 1.84, "volume_Å3_per_atom": 9.55, "magnetic_order": "none", "covalent_groups_of_non_metals_per_formula_unit": {"C8H9N4S": 1, "C2H3O2": 1}, "dimensions_of_bonding": 0, "is_polar": false, "nearest_neighbours_Å": {"N–H": 1.02, "C–H": 1.08, "C–O": 1.26, "C–N": 1.3, "N–N": 1.34, "C–S": 1.73, "Zn–O": 2.01}, "neighbours": {"Zn": "2 O at 2.01 and 2.02 Å, 2 N at 2.11 Å and 1 S at 2.34 Å [ZnO₂N₂S trigonal bipyramid]", "C1 and C4": "3 H at 1.09 Å and 1 C at 1.49 to 1.50 Å", "C2 and C5": "1 N at 1.30 to 1.35 Å and 2 C at 1.40 to 1.49 Å", "C3": "2 O at 1.26 and 1.27 Å (125° apart) and 1 C at 1.50 Å", "C6": "2 N at 1.34 Å (116° apart) and 1 S at 1.73 Å", "C7, C8 and C9": "1 H at 1.08 Å and 2 C at 1.39 to 1.40 Å (C–C–C 118 to 120°)", "C10": "1 H at 1.09 Å, 1 N at 1.33 Å and 1 C at 1.39 Å (N–C–C 122°)", "O1 and O2": "1 C at 1.26 to 1.27 Å and 1 Zn at 2.01 to 2.02 Å (C–O–Zn 127 to 128°)", "N1": "1 C at 1.30 Å, 1 N at 1.34 Å (C–N–N 121°) and 1 Zn at 2.11 Å", "N2": "2 C at 1.33 and 1.35 Å (120° apart) and 1 Zn at 2.11 Å", "N3": "1 N at 1.34 Å and 1 C at 1.34 Å (N–N–C 113°)", "N4": "2 H at 1.02 Å (118° apart) and 1 C at 1.34 Å", "H1, H2, H3, H4, H5, H6, H7, H8, H11 and H12": "1 C at 1.08 to 1.09 Å", "H9": "1 N at 1.02 Å, facing 1 O at 1.96 Å (N–H···O 165°)", "H10": "1 N at 1.02 Å, facing 1 N at 2.02 Å (N–H···N 169°)", "S": "1 C at 1.73 Å and 1 Zn at 2.34 Å (C–S–Zn 95°)"}, "shortest_distances_of_other_pairs_Å": {"Zn–Zn": 3.56}, "lowest_mixture_of_other_formulas": [{"formula": "NH4CH2O2N", "space_group": "Ibam", "share_of_atoms": 0.367, "formation_energy_eV_per_atom": -0.731, "structure_is_from": "the Materials Project"}, {"formula": "C", "share_of_atoms": 0.3}, {"formula": "NH3", "space_group": "P2_13", "share_of_atoms": 0.267, "formation_energy_eV_per_atom": -0.365, "structure_is_from": "the Materials Project"}, {"formula": "ZnS", "space_group": "F-43m", "share_of_atoms": 0.067, "formation_energy_eV_per_atom": -0.973, "structure_is_from": "the Materials Project"}], "energy_above_that_mixture_meV_per_atom": 199}, "structure": {"cell": {"a": 7.104, "b": 8.294, "c": 10.425, "alpha": 77.42, "beta": 90.4, "gamma": 73.48}, "sites": [["Zn", "2i", -0.0078, 0.0653, 0.1521], ["C", "2i", 0.0288, 0.7209, 0.4979], ["C", "2i", 0.0663, 0.7916, 0.612], ["C", "2i", 0.0857, 0.249, 0.8947], ["C", "2i", 0.1507, 0.4037, 0.833], ["C", "2i", 0.2629, 0.7368, 0.6807], ["C", "2i", 0.3825, 0.9611, 0.3144], ["C", "2i", 0.3841, 0.3783, 0.1696], ["C", "2i", 0.3928, 0.4169, 0.2922], ["C", "2i", 0.4303, 0.6427, 0.6311], ["C", "2i", 0.4452, 0.7226, 0.8705], ["O", "2i", 0.0168, 0.7444, 0.0076], ["O", "2i", 0.1395, 0.12, 0.8427], ["N", "2i", 0.0697, 0.106, 0.3361], ["N", "2i", 0.2745, 0.7769, 0.7984], ["N", "2i", 0.2564, 0.0498, 0.3877], ["N", "2i", 0.4279, 0.0958, 0.64], ["H", "2i", 0.0499, 0.8002, 0.4036], ["H", "2i", 0.0974, 0.5097, 0.8819], ["H", "2i", 0.1224, 0.285, 0.505], ["H", "2i", 0.0989, 0.4457, 0.7288], ["H", "2i", 0.1284, 0.591, 0.5071], ["H", "2i", 0.3117, 0.3649, 0.8365], ["H", "2i", 0.2493, 0.4242, 0.1066], ["H", "2i", 0.2622, 0.4939, 0.3275], ["H", "2i", 0.326, 0.1266, 0.7057], ["H", "2i", 0.3834, 0.0646, 0.5575], ["H", "2i", 0.4215, 0.6186, 0.5336], ["H", "2i", 0.4439, 0.7613, 0.9635], ["S", "2i", 0.3262, 0.9112, 0.1689]], "relaxed_in": "r²SCAN+rVV10", "before_relaxation": {"source": "a measured one from the Crystallography Open Database", "space_group": "P-1", "cell": {"a": 7.369, "b": 8.413, "c": 10.716, "alpha": 76.12, "beta": 88.75, "gamma": 70.76}, "sites": [["Zn", "2i", 0.0111, 0.0577, 0.1574], ["C", "2i", 0.0349, 0.7258, 0.5036], ["C", "2i", 0.0623, 0.7895, 0.6171], ["C", "2i", 0.0713, 0.2371, 0.8892], ["C", "2i", 0.1384, 0.3888, 0.8438], ["C", "2i", 0.2523, 0.7323, 0.685], ["C", "2i", 0.3857, 0.9645, 0.3168], ["C", "2i", 0.4113, 0.3802, 0.1696], ["C", "2i", 0.4131, 0.4242, 0.2836], ["C", "2i", 0.4177, 0.6315, 0.6422], ["C", "2i", 0.4206, 0.7227, 0.8671], ["O", "2i", 0.024, 0.7646, 0.0119], ["O", "2i", 0.109, 0.1285, 0.8259], ["N", "2i", 0.0764, 0.1095, 0.3329], ["N", "2i", 0.2556, 0.7772, 0.7968], ["N", "2i", 0.2585, 0.0514, 0.3878], ["N", "2i", 0.4316, 0.0958, 0.6371], ["H", "2i", 0.0729, 0.7925, 0.4282], ["H", "2i", 0.0825, 0.4731, 0.8926], ["H", "2i", 0.0983, 0.2618, 0.5082], ["H", "2i", 0.0998, 0.4402, 0.7542], ["H", "2i", 0.1123, 0.6057, 0.5172], ["H", "2i", 0.2762, 0.351, 0.8554], ["H", "2i", 0.2981, 0.4193, 0.1176], ["H", "2i", 0.2999, 0.4919, 0.3112], ["H", "2i", 0.3429, 0.153, 0.6787], ["H", "2i", 0.4022, 0.0777, 0.5658], ["H", "2i", 0.4149, 0.6017, 0.5643], ["H", "2i", 0.422, 0.7556, 0.9439], ["S", "2i", 0.3427, 0.9194, 0.1742]]}}, "measured": ["Measured at an unlisted temperature: a = 7.369 Å, b = 8.413 Å, c = 10.716 Å, α = 76.12°, β = 88.75° and γ = 70.76° (Acta Crystallographica C, 2006; COD 2015283). The relaxed volume is 5.7% smaller. In the measured cell, the relaxed fractional coordinates put every atom but H within 0.27 Å of its measured place, and every H within 0.37 Å. A measured place of H is often rough, above all where it was found with X-rays, which hardly see H and put it too near the atom that it is bonded to."], "notes_on_the_results": {"notes": ["DFT reaches this structure both by itself and after a learned potential has taken the relaxation's first steps. No distortion of lower symmetry was looked for, except any that an order of spins or orbitals brings, so the crystal may be unstable against one.", "Its volume ends 6% smaller than in the measured structure from which it began. The calculation leaves out thermal and zero-point expansion.", "The strongest bonds, judged by their lengths, form separate Zn₂C₂₀O₄N₈H₂₄S₂ groups, and the shortest contact between those is O–H at 1.96 Å. Between atoms other than H it is O–N at 2.95 Å.", "No moments survive from a start with parallel spins.", "The band gap is indirect, from a point near k = (0.56, 0.39, 0.16) to the zone-boundary point k = (0.5, 0, −0.5). The least direct gap lies at a point near k = (0.48, 0.01, −0.16). Here k is in the reciprocal axes of the conventional cell."]}, "run_times": {"relaxation_and_ground_state": ["The learned potential PET-MAD, first guess at the structure, which DFT may not use (60 atoms): 30 s on 4 vCPUs (Intel Xeon).", "r²SCAN+rVV10 single point, 2 runs (60 atoms, 18 k-points, spin-polarised): 11 s each on 16 vCPUs (AMD EPYC).", "r²SCAN+rVV10 relaxation, 3 runs (60 atoms): from 16 s (72 k-points, 2 steps) to 67 s (18 k-points, 14 steps) on 16 vCPUs, summing to 1.7 min.", "r²SCAN+rVV10 single point with band energies, 3 runs (60 atoms, 18 k-points): from 12 s (bands at 30 k-points) to 37 s (bands at 60 k-points) on 16 vCPUs, summing to 66 s.", "Together these used 52 vCPU-minutes."]}}